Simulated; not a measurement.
{"material": "Ti₂Ga₃ on Ge(111)", "family": "metallic compounds on silicon and germanium", "design": {"semiconductor": "Ge", "face": "(111)", "contact": "Ti2Ga3"}, "name": "Ti₂Ga₃ on Ge(111)", "semiconductor": "Ge", "semiconductor_face": "(111)", "contact": "Ti2Ga3", "contact_structure": "relaxed from COD 1522704", "contact_space_group": "P4/m", "spin": "none, so any magnetic order is left out", "terminating_element": null, "segregated_element": null, "method": "Periodic cells of alternating semiconductor and contact, each with two interfaces and its own orientation of the contact, which takes the strain. The learned potential PET-MAD chose each cell's endings and arrangement. Our DFT code then relaxed all but the semiconductor's middle in r²SCAN (PAW, 480 eV). A barrier joins r²SCAN's Fermi level to the bulk's HSE06 band edges through the electrostatic potential in that middle, with spin–orbit coupling in the valence edge. It and the interface energy are means of the cell's two interfaces. The interface energy is against the bulk semiconductor and the strained contact, whose strain energy is the learned potential's, at the chemical potentials given, and against the pure element for any added atoms. A relaxation has settled once its forces are under 0.12 eV/Å and the next step promises under 0.03 eV, or once they are under 0.35 eV/Å and two steps have gained under 0.03 eV.", "check_against_measurements": {"summary": "This method failed its comparison with measurements on such contacts. Against published barriers of 12 compound contacts on Si and Ge, half of them sputtered nitrides and most with one reading, it was 0.30 eV off (root mean square). The difference between two contacts was 0.36 eV off, which is worse than the 0.26 eV of predicting none, and had the right sign in only 7 of 18 pairs that differ by 0.2 eV or more. Three of the nitrides, including the worst miss, had an amorphous layer at the interface, which the calculation lacks, but it fails without them too. SiGe and interface energies are unchecked. So these values are this method's, and aren't known to be a real contact's.", "properties": {}}, "known_limit": "In the comparison with measurements, six of the seven contacts on Ge whose electron barriers were calculated under 0.35 eV measure 0.49 to 0.60 eV. So a low calculated electron barrier on Ge, or a high one for holes, is probably not a real contact's.", "notes": ["every interface is clean and at 0 K; the search lets the outer 3 to 4 Å of each crystal mix, which for a reactive metal can take up most or all of the contact, as that may be only 11 Å thick", "the search is short and can miss the lowest arrangement, and the barriers have no image lowering or band bending", "the k-mesh is shifted to leave out the zone's centre, so states at a band's very edge aren't sampled; a negative barrier means that the Fermi level lies in the band, and its size is rough", "VASP supplied the band edges' small steps from the k-mesh to the true extrema, and the spin–orbit shift"], "caution": "Some of these results are doubtful; see the notes after them.", "electron_barrier_eV": 0.62, "hole_barrier_eV": 0.03, "hse06_band_gap_eV": 0.65, "interface_energy_J_per_m2": 0.76, "values_are": "means over the cells", "cells_without_a_result": 0, "barrier_standard_error_eV": 0.07, "barrier_standard_error_is": "from the 0.14 eV by which such a contact's cells usually scatter", "chemical_potentials_against_the_elements_eV": {"Ge": 0.0, "Ti": -0.64, "Ga": -0.43}, "cells": [{"contact_face": "(120)", "contact_strains_percent": [0.9, -0.4], "area_angstrom2": 111.6, "formula": "Ga49Ge113Ti42", "electron_barrier_eV": 0.7, "hole_barrier_eV": -0.04, "interface_energy_J_per_m2": 0.56, "rough_electron_barriers_at_the_semiconductors_upper_and_lower_faces_from_the_field_in_its_middle_eV": [0.92, 0.47], "depth_of_the_deepest_atom_whose_bonding_differs_from_the_bulks_angstrom": 4.2, "k_mesh": [4, 2, 1], "largest_force_eV_per_angstrom": 0.054, "relaxation_settled": true, "thickest_mixed_layer_angstrom": 1.2, "contact_atoms": 91, "contact_atoms_over_3.6_angstrom_from_the_semiconductors": 50, "structure_from_the_learned_potential": {"lattice_angstrom": [[8.027, 0.0, 0.0], [0.0, 13.902, 0.0], [4.006, -2.805, 35.614]], "species": ["Ti", "Ti", "Ti", "Ti", "Ga", "Ga", "Ti", "Ti", "Ti", "Ti", "Ga", "Ga", "Ga", "Ga", "Ga", "Ga", "Ga", "Ga", "Ga", "Ga", "Ti", "Ti", "Ti", "Ti", "Ti", "Ti", "Ga", "Ga", "Ti", "Ti", "Ge", "Ge", "Ge", "Ge", "Ge", "Ge", "Ge", "Ge", "Ti", "Ti", "Ge", "Ge", "Ge", "Ge", "Ge", "Ge", "Ge", "Ge", "Ge", "Ge", "Ge", "Ge", "Ge", "Ge", "Ge", "Ge", "Ge", "Ge", "Ge", "Ge", "Ge", "Ge", "Ge", "Ge", "Ge", "Ge", "Ge", "Ge", "Ge", "Ge", "Ge", "Ge", "Ge", "Ge", "Ge", "Ge", "Ge", "Ge", "Ge", "Ge", "Ge", "Ge", "Ge", "Ge", "Ge", "Ge", "Ge", "Ge", "Ge", "Ge", "Ge", "Ge", "Ge", "Ge", "Ge", "Ge", "Ge", "Ge", "Ge", "Ge", "Ge", "Ge", "Ge", "Ge", "Ge", "Ge", "Ge", "Ge", "Ge", "Ge", "Ge", "Ge", "Ge", "Ge", "Ge", "Ge", "Ge", "Ge", "Ge", "Ge", "Ge", "Ge", "Ge", "Ge", "Ge", "Ge", "Ge", "Ge", "Ge", "Ge", "Ge", "Ge", "Ge", "Ge", "Ge", "Ge", "Ge", "Ge", "Ge", "Ge", "Ge", "Ge", "Ge", "Ge", "Ti", "Ti", "Ga", "Ge", "Ti", "Ti", "Ti", "Ti", "Ti", "Ti", "Ga", "Ga", "Ga", "Ga", "Ga", "Ga", "Ga", "Ga", "Ga", "Ga", "Ti", "Ti", "Ti", "Ti", "Ga", "Ga", "Ti", "Ti", "Ti", "Ti", "Ga", "Ga", "Ga", "Ga", "Ga", "Ga", "Ga", "Ga", "Ga", "Ga", "Ti", "Ti", "Ti", "Ti", "Ga", "Ga", "Ti", "Ti", "Ti", "Ti", "Ga", "Ga", "Ga", "Ga", "Ga", "Ga", "Ga", "Ga", "Ga", "Ga"], "cartesian_positions_angstrom": [[2.021, 8.575, -15.316], [6.031, 8.576, -15.314], [6.024, 2.842, -15.176], [2.028, 2.849, -15.176], [6.048, 0.173, -15.191], [2.013, 0.18, -15.147], [6.029, 11.45, -15.019], [2.018, 11.457, -15.017], [2.022, 5.698, -14.896], [6.032, 5.696, -14.889], [0.014, 7.204, -13.915], [4.025, 7.188, -13.882], [4.018, 1.713, -13.798], [0.02, 1.74, -13.751], [4.023, 9.946, -13.746], [0.012, 9.961, -13.745], [0.014, 4.367, -13.664], [4.03, 4.34, -13.605], [0.016, 12.605, -13.619], [4.016, 12.594, -13.614], [6.016, 0.259, -12.608], [2.027, 0.248, -12.51], [6.048, 8.397, -12.488], [2.005, 8.404, -12.482], [6.07, 3.127, -12.172], [1.99, 3.154, -12.16], [2.06, 5.762, -11.986], [6.024, 5.744, -11.97], [2.018, 11.274, -11.657], [6.03, 11.283, -11.629], [3.955, 1.733, -11.258], [0.089, 1.703, -11.174], [4.032, 9.66, -11.163], [0.004, 9.664, -11.161], [4.038, 7.098, -11.001], [0.023, 7.132, -10.997], [0.023, 13.029, -10.974], [3.998, 13.004, -10.958], [4.044, 4.323, -10.469], [6.003, 0.698, -10.054], [1.939, 3.432, -9.04], [6.136, 3.521, -9.002], [2.017, 10.554, -8.856], [6.02, 10.564, -8.856], [0.013, 6.993, -8.549], [4.026, 6.981, -8.52], [3.975, 13.828, -8.46], [0.01, 13.805, -8.452], [0.052, 4.622, -7.88], [4.008, 4.573, -7.826], [1.988, 1.227, -7.827], [2.006, 8.232, -7.824], [6.042, 8.234, -7.824], [4.017, 11.508, -7.73], [0.007, 11.486, -7.729], [6.014, 1.288, -7.672], [6.02, 8.11, -5.325], [2.007, 8.11, -5.325], [8.027, 11.585, -5.325], [6.02, 1.158, -5.325], [4.013, 11.585, -5.325], [2.007, 1.158, -5.325], [8.027, 4.634, -5.325], [4.013, 4.634, -5.325], [0.0, 9.268, -4.506], [4.013, 9.268, -4.506], [2.007, 12.744, -4.506], [0.0, 2.317, -4.506], [6.02, 12.744, -4.506], [4.013, 2.317, -4.506], [2.007, 5.793, -4.506], [6.02, 5.793, -4.506], [8.027, 9.268, -2.048], [4.013, 9.268, -2.048], [2.007, 12.744, -2.048], [8.027, 2.317, -2.048], [6.02, 12.744, -2.048], [4.013, 2.317, -2.048], [2.007, 5.793, -2.048], [6.02, 5.793, -2.048], [2.007, 10.427, -1.229], [6.02, 10.427, -1.229], [4.013, 13.902, -1.229], [2.007, 3.476, -1.229], [0.0, 13.902, -1.229], [6.02, 3.476, -1.229], [4.013, 6.951, -1.229], [0.0, 6.951, -1.229], [2.007, 10.427, 1.229], [6.02, 10.427, 1.229], [4.013, 13.902, 1.229], [2.007, 3.476, 1.229], [8.027, 13.902, 1.229], [6.02, 3.476, 1.229], [4.013, 6.951, 1.229], [8.027, 6.951, 1.229], [4.013, 11.585, 2.048], [0.0, 11.585, 2.048], [6.02, 1.158, 2.048], [4.013, 4.634, 2.048], [2.007, 1.158, 2.048], [0.0, 4.634, 2.048], [6.02, 8.11, 2.048], [2.007, 8.11, 2.048], [4.013, 11.585, 4.506], [8.027, 11.585, 4.506], [6.02, 1.158, 4.506], [4.013, 4.634, 4.506], [2.007, 1.158, 4.506], [8.027, 4.634, 4.506], [6.02, 8.11, 4.506], [2.007, 8.11, 4.506], [6.02, 12.744, 5.325], [2.007, 12.744, 5.325], [0.0, 2.317, 5.325], [6.02, 5.793, 5.325], [4.013, 2.317, 5.325], [2.007, 5.793, 5.325], [0.0, 9.268, 5.325], [4.013, 9.268, 5.325], [6.015, 5.703, 7.779], [2.002, 5.711, 7.782], [4.002, 2.356, 7.769], [8.019, 2.357, 7.769], [6.015, 12.65, 7.779], [2.001, 12.637, 7.79], [-0.004, 9.397, 7.843], [4.013, 9.397, 7.843], [8.017, 7.004, 8.378], [4.013, 7.005, 8.379], [8.021, -0.027, 8.488], [4.007, 13.874, 8.488], [6.009, 3.396, 8.835], [1.997, 3.401, 8.834], [6.018, 10.444, 8.968], [2.004, 10.416, 8.991], [0.02, 7.059, 10.802], [3.988, 7.06, 10.802], [4.017, 1.266, 10.851], [8.024, 1.266, 10.85], [8.014, 12.587, 10.876], [4.023, 12.587, 10.876], [8.019, 4.551, 11.013], [4.022, 4.552, 11.013], [2.01, 2.95, 11.598], [6.022, 2.95, 11.602], [2.001, 8.5, 11.751], [6.017, 8.429, 11.786], [6.02, 11.023, 11.803], [2.008, 11.107, 11.819], [2.006, 5.842, 12.289], [6.019, 5.876, 12.299], [2.007, 0.069, 12.258], [6.021, 0.068, 12.258], [3.991, 9.923, 13.416], [0.023, 9.922, 13.417], [4.016, 1.626, 13.439], [-0.001, 1.626, 13.439], [0.0, 12.522, 13.479], [4.02, 12.522, 13.48], [4.012, 4.283, 13.575], [0.002, 4.283, 13.576], [0.023, 7.034, 13.708], [3.99, 7.033, 13.709], [6.022, 8.528, 14.611], [2.009, 8.542, 14.682], [2.009, 2.772, 14.836], [6.022, 2.772, 14.838], [2.019, 0.144, 14.901], [6.032, 0.136, 14.9], [6.023, 11.388, 14.892], [2.01, 11.402, 14.894], [6.021, 5.668, 15.114], [2.007, 5.657, 15.124], [-0.001, 7.19, 16.263], [4.016, 7.189, 16.265], [0.001, 4.235, 16.264], [4.016, 4.235, 16.263], [-0.003, 9.884, 16.227], [4.021, 9.884, 16.225], [0.003, 1.615, 16.373], [4.015, 1.614, 16.373], [0.002, 12.591, 16.352], [4.018, 12.59, 16.356], [6.022, 0.201, 17.538], [2.013, 0.201, 17.54], [6.023, 8.361, 17.63], [2.009, 8.358, 17.636], [6.033, 5.718, 17.706], [2.017, 5.716, 17.711], [6.024, 3.076, 17.757], [2.01, 3.075, 17.759], [6.021, 11.218, 17.824], [2.01, 11.214, 17.806], [0.002, 12.729, 18.985], [4.017, 12.733, 18.998], [0.002, 9.813, 19.016], [4.017, 9.808, 19.012], [0.006, 1.55, 19.125], [4.019, 1.547, 19.14], [0.002, 7.202, 19.154], [4.018, 7.201, 19.157], [0.005, 4.252, 19.153], [4.018, 4.254, 19.135]]}, "structure_relaxed_in_r2scan": {"lattice_angstrom": [[8.027, 0.0, 0.0], [0.0, 13.902, 0.0], [4.002, -2.808, 35.552]], "species": ["Ti", "Ti", "Ti", "Ti", "Ga", "Ga", "Ti", "Ti", "Ti", "Ti", "Ga", "Ga", "Ga", "Ga", "Ga", "Ga", "Ga", "Ga", "Ga", "Ga", "Ti", "Ti", "Ti", "Ti", "Ti", "Ti", "Ga", "Ga", "Ti", "Ti", "Ge", "Ge", "Ge", "Ge", "Ge", "Ge", "Ge", "Ge", "Ti", "Ti", "Ge", "Ge", "Ge", "Ge", "Ge", "Ge", "Ge", "Ge", "Ge", "Ge", "Ge", "Ge", "Ge", "Ge", "Ge", "Ge", "Ge", "Ge", "Ge", "Ge", "Ge", "Ge", "Ge", "Ge", "Ge", "Ge", "Ge", "Ge", "Ge", "Ge", "Ge", "Ge", "Ge", "Ge", "Ge", "Ge", "Ge", "Ge", "Ge", "Ge", "Ge", "Ge", "Ge", "Ge", "Ge", "Ge", "Ge", "Ge", "Ge", "Ge", "Ge", "Ge", "Ge", "Ge", "Ge", "Ge", "Ge", "Ge", "Ge", "Ge", "Ge", "Ge", "Ge", "Ge", "Ge", "Ge", "Ge", "Ge", "Ge", "Ge", "Ge", "Ge", "Ge", "Ge", "Ge", "Ge", "Ge", "Ge", "Ge", "Ge", "Ge", "Ge", "Ge", "Ge", "Ge", "Ge", "Ge", "Ge", "Ge", "Ge", "Ge", "Ge", "Ge", "Ge", "Ge", "Ge", "Ge", "Ge", "Ge", "Ge", "Ge", "Ge", "Ge", "Ge", "Ti", "Ti", "Ga", "Ge", "Ti", "Ti", "Ti", "Ti", "Ti", "Ti", "Ga", "Ga", "Ga", "Ga", "Ga", "Ga", "Ga", "Ga", "Ga", "Ga", "Ti", "Ti", "Ti", "Ti", "Ga", "Ga", "Ti", "Ti", "Ti", "Ti", "Ga", "Ga", "Ga", "Ga", "Ga", "Ga", "Ga", "Ga", "Ga", "Ga", "Ti", "Ti", "Ti", "Ti", "Ga", "Ga", "Ti", "Ti", "Ti", "Ti", "Ga", "Ga", "Ga", "Ga", "Ga", "Ga", "Ga", "Ga", "Ga", "Ga"], "cartesian_positions_angstrom": [[2.02, 8.584, -15.291], [6.034, 8.575, -15.288], [6.028, 2.843, -15.143], [2.031, 2.845, -15.158], [6.038, 0.189, -15.154], [2.016, 0.189, -15.124], [6.035, 11.474, -14.988], [2.017, 11.472, -14.979], [2.029, 5.711, -14.857], [6.03, 5.71, -14.854], [0.02, 7.219, -13.889], [4.026, 7.192, -13.847], [4.02, 1.696, -13.782], [0.021, 1.738, -13.73], [4.026, 9.938, -13.733], [0.012, 9.958, -13.735], [0.022, 4.346, -13.66], [4.031, 4.294, -13.59], [0.02, 12.599, -13.578], [4.019, 12.57, -13.561], [6.014, 0.253, -12.603], [2.031, 0.259, -12.512], [6.055, 8.387, -12.489], [2.004, 8.401, -12.478], [6.122, 3.151, -12.098], [1.951, 3.184, -12.091], [2.046, 5.782, -11.996], [6.047, 5.759, -11.985], [2.034, 11.29, -11.664], [6.015, 11.258, -11.619], [3.931, 1.751, -11.231], [0.112, 1.692, -11.156], [4.027, 9.662, -11.172], [0.009, 9.682, -11.163], [4.044, 7.094, -10.99], [0.023, 7.166, -10.977], [0.013, 13.035, -10.948], [4.006, 13.044, -10.925], [4.041, 4.356, -10.548], [6.012, 0.729, -10.076], [1.938, 3.464, -9.032], [6.114, 3.517, -9.015], [2.013, 10.553, -8.874], [6.006, 10.567, -8.878], [-0.0, 6.991, -8.534], [4.023, 6.966, -8.514], [3.963, 13.843, -8.449], [0.023, 13.818, -8.44], [0.033, 4.619, -7.872], [4.0, 4.561, -7.835], [1.989, 1.259, -7.826], [2.006, 8.227, -7.825], [6.026, 8.239, -7.821], [4.006, 11.517, -7.729], [-0.002, 11.491, -7.732], [6.009, 1.279, -7.685], [6.02, 8.11, -5.325], [2.007, 8.11, -5.325], [8.027, 11.585, -5.325], [6.02, 1.158, -5.325], [4.013, 11.585, -5.325], [2.007, 1.158, -5.325], [8.027, 4.634, -5.325], [4.013, 4.634, -5.325], [0.0, 9.268, -4.506], [4.013, 9.268, -4.506], [2.007, 12.744, -4.506], [0.0, 2.317, -4.506], [6.02, 12.744, -4.506], [4.013, 2.317, -4.506], [2.007, 5.793, -4.506], [6.02, 5.793, -4.506], [8.027, 9.268, -2.048], [4.013, 9.268, -2.048], [2.007, 12.744, -2.048], [8.027, 2.317, -2.048], [6.02, 12.744, -2.048], [4.013, 2.317, -2.048], [2.007, 5.793, -2.048], [6.02, 5.793, -2.048], [2.007, 10.427, -1.229], [6.02, 10.427, -1.229], [4.013, 13.902, -1.229], [2.007, 3.476, -1.229], [0.0, 13.902, -1.229], [6.02, 3.476, -1.229], [4.013, 6.951, -1.229], [0.0, 6.951, -1.229], [2.007, 10.427, 1.229], [6.02, 10.427, 1.229], [4.013, 13.902, 1.229], [2.007, 3.476, 1.229], [8.027, 13.902, 1.229], [6.02, 3.476, 1.229], [4.013, 6.951, 1.229], [8.027, 6.951, 1.229], [4.013, 11.585, 2.048], [0.0, 11.585, 2.048], [6.02, 1.158, 2.048], [4.013, 4.634, 2.048], [2.007, 1.158, 2.048], [0.0, 4.634, 2.048], [6.02, 8.11, 2.048], [2.007, 8.11, 2.048], [4.013, 11.585, 4.506], [8.027, 11.585, 4.506], [6.02, 1.158, 4.506], [4.013, 4.634, 4.506], [2.007, 1.158, 4.506], [8.027, 4.634, 4.506], [6.02, 8.11, 4.506], [2.007, 8.11, 4.506], [6.02, 12.744, 5.325], [2.007, 12.744, 5.325], [0.0, 2.317, 5.325], [6.02, 5.793, 5.325], [4.013, 2.317, 5.325], [2.007, 5.793, 5.325], [0.0, 9.268, 5.325], [4.013, 9.268, 5.325], [6.02, 5.679, 7.785], [2.007, 5.688, 7.788], [4.012, 2.332, 7.773], [8.028, 2.333, 7.773], [6.02, 12.624, 7.774], [2.007, 12.608, 7.782], [0.001, 9.386, 7.841], [4.013, 9.386, 7.842], [8.02, 6.988, 8.379], [4.02, 6.989, 8.379], [8.029, -0.062, 8.467], [4.012, 13.84, 8.468], [6.019, 3.372, 8.838], [2.006, 3.377, 8.836], [6.021, 10.43, 8.962], [2.007, 10.403, 8.991], [0.031, 7.069, 10.808], [3.985, 7.07, 10.809], [4.018, 1.275, 10.875], [8.026, 1.275, 10.872], [8.022, 12.596, 10.86], [4.023, 12.598, 10.859], [8.022, 4.573, 11.042], [4.023, 4.573, 11.039], [2.009, 2.98, 11.552], [6.023, 2.987, 11.564], [2.007, 8.51, 11.744], [6.02, 8.446, 11.78], [6.022, 11.023, 11.792], [2.009, 11.104, 11.806], [2.009, 5.867, 12.319], [6.022, 5.9, 12.317], [2.008, 0.078, 12.258], [6.023, 0.077, 12.255], [3.995, 9.96, 13.416], [0.022, 9.961, 13.417], [4.018, 1.65, 13.433], [0.0, 1.652, 13.431], [0.0, 12.545, 13.482], [4.017, 12.546, 13.482], [4.018, 4.309, 13.583], [0.001, 4.311, 13.585], [0.023, 7.069, 13.705], [3.995, 7.067, 13.706], [6.021, 8.56, 14.635], [2.009, 8.571, 14.689], [2.011, 2.78, 14.82], [6.02, 2.778, 14.824], [2.007, 0.166, 14.895], [6.025, 0.16, 14.892], [6.022, 11.423, 14.892], [2.009, 11.429, 14.903], [6.02, 5.698, 15.103], [2.011, 5.688, 15.105], [0.001, 7.212, 16.25], [4.017, 7.213, 16.25], [0.002, 4.252, 16.254], [4.017, 4.249, 16.256], [-0.003, 9.892, 16.225], [4.021, 9.894, 16.224], [0.004, 1.63, 16.366], [4.016, 1.625, 16.372], [0.002, 12.588, 16.342], [4.018, 12.592, 16.346], [6.027, 0.203, 17.504], [2.007, 0.205, 17.512], [6.021, 8.358, 17.615], [2.01, 8.36, 17.621], [6.026, 5.723, 17.684], [2.006, 5.726, 17.686], [6.025, 3.087, 17.746], [2.008, 3.091, 17.746], [6.023, 11.229, 17.812], [2.009, 11.225, 17.799], [0.004, 12.755, 18.948], [4.018, 12.752, 18.965], [-0.002, 9.815, 18.995], [4.019, 9.816, 18.987], [0.006, 1.563, 19.102], [4.017, 1.562, 19.117], [0.002, 7.203, 19.124], [4.016, 7.205, 19.123], [0.001, 4.247, 19.139], [4.019, 4.245, 19.118]]}}, {"contact_face": "(120)", "contact_strains_percent": [0.9, -0.4], "area_angstrom2": 111.6, "formula": "Ga50Ge115Ti41", "electron_barrier_eV": 0.67, "hole_barrier_eV": -0.02, "interface_energy_J_per_m2": 0.64, "depth_of_the_deepest_atom_whose_bonding_differs_from_the_bulks_angstrom": 4.0, "k_mesh": [4, 2, 1], "largest_force_eV_per_angstrom": 0.108, "relaxation_settled": true, "thickest_mixed_layer_angstrom": 1.2, "contact_atoms": 91, "contact_atoms_over_3.6_angstrom_from_the_semiconductors": 49, "structure_from_the_learned_potential": {"lattice_angstrom": [[8.027, 0.0, 0.0], [0.0, 13.902, 0.0], [1.644, -1.751, 35.823]], "species": ["Ti", "Ti", "Ti", "Ti", "Ga", "Ga", "Ti", "Ti", "Ti", "Ti", "Ga", "Ga", "Ga", "Ga", "Ga", "Ga", "Ga", "Ga", "Ga", "Ga", "Ti", "Ti", "Ti", "Ti", "Ti", "Ti", "Ga", "Ge", "Ti", "Ti", "Ge", "Ge", "Ge", "Ge", "Ge", "Ge", "Ge", "Ga", "Ge", "Ge", "Ge", "Ge", "Ge", "Ge", "Ge", "Ge", "Ge", "Ge", "Ge", "Ge", "Ge", "Ge", "Ge", "Ge", "Ge", "Ge", "Ge", "Ge", "Ge", "Ge", "Ge", "Ge", "Ge", "Ge", "Ge", "Ge", "Ge", "Ge", "Ge", "Ge", "Ge", "Ge", "Ge", "Ge", "Ge", "Ge", "Ge", "Ge", "Ge", "Ge", "Ge", "Ge", "Ge", "Ge", "Ge", "Ge", "Ge", "Ge", "Ge", "Ge", "Ge", "Ge", "Ge", "Ge", "Ge", "Ge", "Ge", "Ge", "Ge", "Ge", "Ge", "Ge", "Ge", "Ge", "Ge", "Ge", "Ge", "Ge", "Ge", "Ge", "Ge", "Ge", "Ge", "Ge", "Ge", "Ge", "Ge", "Ge", "Ge", "Ge", "Ge", "Ge", "Ge", "Ge", "Ge", "Ge", "Ge", "Ge", "Ge", "Ge", "Ge", "Ge", "Ge", "Ge", "Ge", "Ge", "Ti", "Ge", "Ge", "Ge", "Ge", "Ge", "Ge", "Ge", "Ge", "Ge", "Ti", "Ti", "Ti", "Ti", "Ga", "Ga", "Ti", "Ti", "Ti", "Ti", "Ga", "Ga", "Ga", "Ga", "Ga", "Ga", "Ga", "Ga", "Ga", "Ga", "Ti", "Ti", "Ti", "Ti", "Ga", "Ga", "Ti", "Ti", "Ti", "Ti", "Ga", "Ga", "Ga", "Ga", "Ga", "Ga", "Ga", "Ga", "Ga", "Ga", "Ti", "Ti", "Ti", "Ti", "Ga", "Ga", "Ti", "Ti", "Ti", "Ti", "Ga", "Ga", "Ga", "Ga", "Ga", "Ga", "Ga", "Ga", "Ga", "Ga"], "cartesian_positions_angstrom": [[2.361, 13.106, -15.39], [6.386, 13.118, -15.377], [2.374, 4.974, -15.229], [6.388, 4.964, -15.223], [2.368, 7.618, -15.163], [6.379, 7.613, -15.161], [6.367, 10.231, -15.121], [2.358, 10.231, -15.118], [2.378, 2.087, -14.977], [6.388, 2.085, -14.933], [4.357, 0.567, -13.974], [0.384, 0.552, -13.934], [4.376, 3.507, -13.878], [0.396, 3.502, -13.876], [4.366, 11.736, -13.882], [0.344, 11.726, -13.856], [4.378, 6.101, -13.77], [0.358, 6.1, -13.763], [0.336, 9.076, -13.672], [4.359, 9.084, -13.678], [2.35, 7.492, -12.493], [6.344, 7.476, -12.488], [2.375, 13.222, -12.54], [6.302, 13.284, -12.513], [2.436, 4.61, -12.234], [6.447, 4.526, -12.2], [2.349, 1.934, -12.184], [6.396, 1.923, -12.188], [6.391, 10.345, -11.734], [2.248, 10.332, -11.715], [0.317, 12.03, -11.291], [4.334, 11.886, -11.293], [4.334, 8.779, -11.15], [0.309, 8.707, -11.14], [0.347, 6.164, -11.056], [4.362, 6.193, -11.053], [4.267, 0.547, -10.949], [0.338, 0.64, -10.936], [4.481, 3.311, -10.892], [0.57, 3.314, -10.867], [6.115, 10.413, -8.906], [2.083, 10.423, -8.902], [0.079, 6.899, -8.604], [5.808, 3.477, -8.656], [4.083, 6.9, -8.607], [1.794, 3.475, -8.608], [0.03, 13.903, -8.564], [4.053, 13.917, -8.53], [4.084, 11.509, -7.86], [0.067, 11.516, -7.846], [6.087, 8.137, -7.838], [2.076, 8.148, -7.835], [7.852, 4.628, -7.743], [3.85, 4.626, -7.748], [2.012, 1.168, -7.758], [6.047, 1.182, -7.761], [6.02, 8.11, -5.325], [2.007, 8.11, -5.325], [8.027, 11.585, -5.325], [6.02, 1.158, -5.325], [4.013, 11.585, -5.325], [2.007, 1.158, -5.325], [8.027, 4.634, -5.325], [4.013, 4.634, -5.325], [0.0, 9.268, -4.506], [4.013, 9.268, -4.506], [2.007, 12.744, -4.506], [0.0, 2.317, -4.506], [6.02, 12.744, -4.506], [4.013, 2.317, -4.506], [2.007, 5.793, -4.506], [6.02, 5.793, -4.506], [8.027, 9.268, -2.048], [4.013, 9.268, -2.048], [2.007, 12.744, -2.048], [8.027, 2.317, -2.048], [6.02, 12.744, -2.048], [4.013, 2.317, -2.048], [2.007, 5.793, -2.048], [6.02, 5.793, -2.048], [2.007, 10.427, -1.229], [6.02, 10.427, -1.229], [4.013, 13.902, -1.229], [2.007, 3.476, -1.229], [0.0, 13.902, -1.229], [6.02, 3.476, -1.229], [4.013, 6.951, -1.229], [0.0, 6.951, -1.229], [2.007, 10.427, 1.229], [6.02, 10.427, 1.229], [4.013, 13.902, 1.229], [2.007, 3.476, 1.229], [8.027, 13.902, 1.229], [6.02, 3.476, 1.229], [4.013, 6.951, 1.229], [8.027, 6.951, 1.229], [4.013, 11.585, 2.048], [0.0, 11.585, 2.048], [6.02, 1.158, 2.048], [4.013, 4.634, 2.048], [2.007, 1.158, 2.048], [0.0, 4.634, 2.048], [6.02, 8.11, 2.048], [2.007, 8.11, 2.048], [4.013, 11.585, 4.506], [8.027, 11.585, 4.506], [6.02, 1.158, 4.506], [4.013, 4.634, 4.506], [2.007, 1.158, 4.506], [8.027, 4.634, 4.506], [6.02, 8.11, 4.506], [2.007, 8.11, 4.506], [6.02, 12.744, 5.325], [2.007, 12.744, 5.325], [0.0, 2.317, 5.325], [6.02, 5.793, 5.325], [4.013, 2.317, 5.325], [2.007, 5.793, 5.325], [0.0, 9.268, 5.325], [4.013, 9.268, 5.325], [8.015, 2.252, 7.777], [4.012, 2.252, 7.778], [3.976, 9.198, 7.774], [0.026, 9.198, 7.774], [2.001, 5.734, 7.761], [6.014, 12.81, 7.822], [2.0, 12.831, 7.832], [6.016, 5.767, 7.821], [6.014, 10.391, 8.452], [2.001, 10.453, 8.511], [6.013, 3.416, 8.59], [2.0, 3.426, 8.575], [8.012, 0.021, 8.864], [4.013, 0.021, 8.864], [3.89, 6.906, 8.842], [0.113, 6.907, 8.846], [6.01, 7.176, 10.352], [2.001, 7.446, 10.827], [6.012, 9.987, 10.88], [6.014, 1.964, 10.929], [1.999, 10.076, 10.936], [2.001, 1.833, 11.004], [2.001, 4.384, 10.956], [6.012, 4.586, 11.012], [6.015, 12.525, 11.148], [2.001, 12.672, 11.206], [4.082, 0.288, 11.654], [7.949, 0.289, 11.655], [0.033, 6.045, 11.967], [3.967, 6.044, 11.97], [7.908, 8.683, 12.012], [4.116, 8.681, 12.014], [3.975, 11.312, 12.422], [0.027, 11.314, 12.424], [0.003, 3.131, 12.374], [3.999, 3.13, 12.374], [6.015, 7.198, 13.49], [6.019, 1.596, 13.534], [2.005, 1.576, 13.562], [2.001, 4.604, 13.611], [6.013, 4.589, 13.617], [6.017, 12.847, 13.721], [2.001, 7.212, 13.676], [2.003, 12.838, 13.777], [6.015, 10.12, 13.842], [2.001, 10.089, 13.852], [4.029, 8.591, 14.826], [8.005, 8.59, 14.826], [4.015, 0.456, 14.983], [-0.006, 0.455, 14.984], [0.016, 3.079, 15.026], [4.012, 3.079, 15.026], [8.013, 5.732, 15.062], [4.019, 5.732, 15.062], [4.012, 11.469, 15.265], [-0.009, 11.468, 15.268], [6.016, 9.948, 16.407], [2.003, 9.947, 16.41], [6.017, 12.905, 16.407], [2.002, 12.895, 16.426], [6.016, 7.243, 16.398], [2.002, 7.242, 16.418], [6.019, 1.625, 16.498], [2.005, 1.618, 16.514], [6.017, 4.536, 16.512], [2.004, 4.54, 16.504], [-0.0, 3.029, 17.679], [4.014, 3.028, 17.678], [-0.004, 8.773, 17.782], [4.008, 8.774, 17.783], [0.006, 11.415, 17.856], [4.021, 11.416, 17.85], [0.0, 0.158, 17.907], [4.014, 0.157, 17.904], [-0.004, 5.908, 17.994], [4.008, 5.908, 17.992], [6.02, 4.403, 19.162], [2.005, 4.403, 19.16], [6.012, 7.319, 19.154], [1.999, 7.314, 19.171], [6.026, 1.69, 19.248], [2.006, 1.688, 19.253], [6.017, 9.943, 19.272], [2.0, 9.935, 19.281], [6.024, 12.887, 19.292], [2.005, 12.889, 19.306]]}, "structure_relaxed_in_r2scan": {"lattice_angstrom": [[8.027, 0.0, 0.0], [0.0, 13.902, 0.0], [1.65, -1.777, 35.779]], "species": ["Ti", "Ti", "Ti", "Ti", "Ga", "Ga", "Ti", "Ti", "Ti", "Ti", "Ga", "Ga", "Ga", "Ga", "Ga", "Ga", "Ga", "Ga", "Ga", "Ga", "Ti", "Ti", "Ti", "Ti", "Ti", "Ti", "Ga", "Ge", "Ti", "Ti", "Ge", "Ge", "Ge", "Ge", "Ge", "Ge", "Ge", "Ga", "Ge", "Ge", "Ge", "Ge", "Ge", "Ge", "Ge", "Ge", "Ge", "Ge", "Ge", "Ge", "Ge", "Ge", "Ge", "Ge", "Ge", "Ge", "Ge", "Ge", "Ge", "Ge", "Ge", "Ge", "Ge", "Ge", "Ge", "Ge", "Ge", "Ge", "Ge", "Ge", "Ge", "Ge", "Ge", "Ge", "Ge", "Ge", "Ge", "Ge", "Ge", "Ge", "Ge", "Ge", "Ge", "Ge", "Ge", "Ge", "Ge", "Ge", "Ge", "Ge", "Ge", "Ge", "Ge", "Ge", "Ge", "Ge", "Ge", "Ge", "Ge", "Ge", "Ge", "Ge", "Ge", "Ge", "Ge", "Ge", "Ge", "Ge", "Ge", "Ge", "Ge", "Ge", "Ge", "Ge", "Ge", "Ge", "Ge", "Ge", "Ge", "Ge", "Ge", "Ge", "Ge", "Ge", "Ge", "Ge", "Ge", "Ge", "Ge", "Ge", "Ge", "Ge", "Ge", "Ge", "Ge", "Ge", "Ti", "Ge", "Ge", "Ge", "Ge", "Ge", "Ge", "Ge", "Ge", "Ge", "Ti", "Ti", "Ti", "Ti", "Ga", "Ga", "Ti", "Ti", "Ti", "Ti", "Ga", "Ga", "Ga", "Ga", "Ga", "Ga", "Ga", "Ga", "Ga", "Ga", "Ti", "Ti", "Ti", "Ti", "Ga", "Ga", "Ti", "Ti", "Ti", "Ti", "Ga", "Ga", "Ga", "Ga", "Ga", "Ga", "Ga", "Ga", "Ga", "Ga", "Ti", "Ti", "Ti", "Ti", "Ga", "Ga", "Ti", "Ti", "Ti", "Ti", "Ga", "Ga", "Ga", "Ga", "Ga", "Ga", "Ga", "Ga", "Ga", "Ga"], "cartesian_positions_angstrom": [[2.343, 13.132, -15.355], [6.389, 13.14, -15.342], [2.363, 4.974, -15.194], [6.377, 4.967, -15.196], [2.356, 7.612, -15.133], [6.37, 7.606, -15.134], [6.368, 10.222, -15.068], [2.351, 10.225, -15.067], [2.361, 2.102, -14.955], [6.384, 2.096, -14.913], [4.348, 0.59, -13.943], [0.369, 0.557, -13.892], [4.368, 3.516, -13.848], [0.385, 3.521, -13.818], [4.365, 11.751, -13.884], [0.343, 11.727, -13.818], [4.365, 6.098, -13.74], [0.348, 6.113, -13.736], [0.339, 9.085, -13.624], [4.358, 9.095, -13.664], [2.352, 7.5, -12.48], [6.33, 7.485, -12.482], [2.39, 13.204, -12.546], [6.267, 13.257, -12.512], [2.455, 4.584, -12.154], [6.419, 4.504, -12.138], [2.299, 1.921, -12.171], [6.33, 1.902, -12.155], [6.469, 10.341, -11.683], [2.156, 10.331, -11.645], [0.312, 12.065, -11.275], [4.33, 11.811, -11.328], [4.33, 8.827, -11.159], [0.303, 8.649, -11.096], [0.339, 6.135, -11.047], [4.361, 6.204, -11.028], [4.199, 0.497, -10.938], [0.271, 0.638, -10.926], [4.429, 3.277, -10.839], [0.505, 3.309, -10.854], [6.106, 10.408, -8.907], [2.074, 10.409, -8.89], [0.072, 6.897, -8.584], [5.848, 3.465, -8.655], [4.09, 6.89, -8.584], [1.835, 3.473, -8.631], [0.038, 13.888, -8.544], [4.06, 13.894, -8.514], [4.08, 11.499, -7.852], [0.066, 11.51, -7.834], [6.082, 8.14, -7.834], [2.075, 8.134, -7.834], [7.884, 4.617, -7.746], [3.88, 4.617, -7.745], [2.026, 1.162, -7.767], [6.054, 1.167, -7.766], [6.02, 8.11, -5.325], [2.007, 8.11, -5.325], [8.027, 11.585, -5.325], [6.02, 1.158, -5.325], [4.013, 11.585, -5.325], [2.007, 1.158, -5.325], [8.027, 4.634, -5.325], [4.013, 4.634, -5.325], [0.0, 9.268, -4.506], [4.013, 9.268, -4.506], [2.007, 12.744, -4.506], [0.0, 2.317, -4.506], [6.02, 12.744, -4.506], [4.013, 2.317, -4.506], [2.007, 5.793, -4.506], [6.02, 5.793, -4.506], [8.027, 9.268, -2.048], [4.013, 9.268, -2.048], [2.007, 12.744, -2.048], [8.027, 2.317, -2.048], [6.02, 12.744, -2.048], [4.013, 2.317, -2.048], [2.007, 5.793, -2.048], [6.02, 5.793, -2.048], [2.007, 10.427, -1.229], [6.02, 10.427, -1.229], [4.013, 13.902, -1.229], [2.007, 3.476, -1.229], [0.0, 13.902, -1.229], [6.02, 3.476, -1.229], [4.013, 6.951, -1.229], [0.0, 6.951, -1.229], [2.007, 10.427, 1.229], [6.02, 10.427, 1.229], [4.013, 13.902, 1.229], [2.007, 3.476, 1.229], [8.027, 13.902, 1.229], [6.02, 3.476, 1.229], [4.013, 6.951, 1.229], [8.027, 6.951, 1.229], [4.013, 11.585, 2.048], [0.0, 11.585, 2.048], [6.02, 1.158, 2.048], [4.013, 4.634, 2.048], [2.007, 1.158, 2.048], [0.0, 4.634, 2.048], [6.02, 8.11, 2.048], [2.007, 8.11, 2.048], [4.013, 11.585, 4.506], [8.027, 11.585, 4.506], [6.02, 1.158, 4.506], [4.013, 4.634, 4.506], [2.007, 1.158, 4.506], [8.027, 4.634, 4.506], [6.02, 8.11, 4.506], [2.007, 8.11, 4.506], [6.02, 12.744, 5.325], [2.007, 12.744, 5.325], [0.0, 2.317, 5.325], [6.02, 5.793, 5.325], [4.013, 2.317, 5.325], [2.007, 5.793, 5.325], [0.0, 9.268, 5.325], [4.013, 9.268, 5.325], [8.033, 2.272, 7.784], [4.006, 2.272, 7.784], [3.984, 9.206, 7.785], [0.028, 9.206, 7.785], [2.007, 5.774, 7.731], [6.02, 12.825, 7.808], [2.006, 12.847, 7.822], [6.021, 5.811, 7.835], [6.019, 10.416, 8.455], [2.006, 10.474, 8.487], [6.02, 3.459, 8.541], [2.006, 3.494, 8.532], [8.02, 0.028, 8.855], [4.019, 0.028, 8.856], [3.88, 6.92, 8.872], [0.135, 6.92, 8.874], [6.02, 7.198, 10.42], [2.007, 7.54, 10.78], [6.02, 9.989, 10.904], [6.019, 2.07, 10.874], [2.006, 10.129, 10.922], [2.005, 1.758, 11.105], [2.006, 4.329, 10.925], [6.019, 4.612, 11.059], [6.019, 12.489, 11.183], [2.007, 12.763, 11.274], [4.189, 0.304, 11.597], [7.85, 0.303, 11.597], [0.125, 6.046, 11.94], [3.885, 6.047, 11.94], [7.932, 8.687, 12.056], [4.108, 8.688, 12.056], [3.935, 11.324, 12.459], [0.076, 11.324, 12.458], [0.02, 3.121, 12.402], [3.993, 3.12, 12.401], [6.019, 7.126, 13.456], [6.02, 1.563, 13.505], [2.006, 1.57, 13.617], [2.006, 4.585, 13.634], [6.02, 4.535, 13.668], [6.02, 12.82, 13.729], [2.006, 7.186, 13.722], [2.006, 12.808, 13.819], [6.019, 10.112, 13.835], [2.005, 10.057, 13.867], [4.044, 8.565, 14.844], [7.993, 8.564, 14.846], [4.024, 0.434, 14.982], [-0.011, 0.435, 14.984], [0.002, 3.057, 15.043], [4.012, 3.057, 15.043], [8.024, 5.705, 15.076], [4.014, 5.705, 15.076], [4.02, 11.433, 15.283], [-0.01, 11.433, 15.284], [6.018, 9.905, 16.396], [2.004, 9.907, 16.41], [6.02, 12.87, 16.417], [2.003, 12.859, 16.44], [6.017, 7.218, 16.406], [2.005, 7.222, 16.439], [6.02, 1.594, 16.511], [2.005, 1.582, 16.541], [6.019, 4.535, 16.525], [2.006, 4.528, 16.515], [-0.003, 3.011, 17.668], [4.015, 3.01, 17.669], [-0.011, 8.764, 17.786], [4.017, 8.765, 17.789], [0.004, 11.394, 17.859], [4.009, 11.392, 17.853], [-0.005, 0.122, 17.909], [4.018, 0.12, 17.901], [-0.002, 5.884, 18.004], [4.009, 5.883, 18.006], [6.017, 4.368, 19.149], [2.001, 4.362, 19.144], [6.014, 7.304, 19.136], [2.001, 7.29, 19.16], [6.024, 1.67, 19.231], [2.008, 1.67, 19.243], [6.018, 9.931, 19.272], [2.0, 9.908, 19.288], [6.023, 12.875, 19.289], [2.005, 12.889, 19.308]]}}, {"contact_face": "(210)", "contact_strains_percent": [0.9, -0.4], "area_angstrom2": 111.6, "formula": "Ga48Ge120Ti38", "electron_barrier_eV": 0.51, "hole_barrier_eV": 0.15, "interface_energy_J_per_m2": 0.93, "k_mesh": [4, 2, 1], "largest_force_eV_per_angstrom": 0.044, "relaxation_settled": true, "thickest_mixed_layer_angstrom": 0.6, "contact_atoms": 86, "contact_atoms_over_3.6_angstrom_from_the_semiconductors": 50, "structure_from_the_learned_potential": {"lattice_angstrom": [[8.027, 0.0, 0.0], [0.0, 13.902, 0.0], [-2.005, 6.986, 36.624]], "species": ["Ti", "Ti", "Ga", "Ga", "Ti", "Ti", "Ga", "Ga", "Ti", "Ti", "Ga", "Ga", "Ga", "Ga", "Ga", "Ga", "Ga", "Ga", "Ti", "Ti", "Ti", "Ti", "Ga", "Ga", "Ti", "Ti", "Ge", "Ge", "Ti", "Ti", "Ge", "Ge", "Ge", "Ge", "Ge", "Ge", "Ge", "Ge", "Ge", "Ge", "Ge", "Ge", "Ge", "Ge", "Ge", "Ge", "Ge", "Ge", "Ge", "Ge", "Ge", "Ge", "Ge", "Ge", "Ge", "Ge", "Ge", "Ge", "Ge", "Ge", "Ge", "Ge", "Ge", "Ge", "Ge", "Ge", "Ge", "Ge", "Ge", "Ge", "Ge", "Ge", "Ge", "Ge", "Ge", "Ge", "Ge", "Ge", "Ge", "Ge", "Ge", "Ge", "Ge", "Ge", "Ge", "Ge", "Ge", "Ge", "Ge", "Ge", "Ge", "Ge", "Ge", "Ge", "Ge", "Ge", "Ge", "Ge", "Ge", "Ge", "Ge", "Ge", "Ge", "Ge", "Ge", "Ge", "Ge", "Ge", "Ge", "Ge", "Ge", "Ge", "Ge", "Ge", "Ge", "Ge", "Ge", "Ge", "Ge", "Ge", "Ge", "Ge", "Ge", "Ge", "Ge", "Ge", "Ge", "Ge", "Ge", "Ge", "Ge", "Ge", "Ge", "Ge", "Ge", "Ge", "Ge", "Ge", "Ge", "Ge", "Ge", "Ge", "Ge", "Ge", "Ge", "Ge", "Ti", "Ti", "Ti", "Ti", "Ge", "Ge", "Ga", "Ga", "Ti", "Ti", "Ga", "Ga", "Ga", "Ga", "Ga", "Ga", "Ti", "Ti", "Ga", "Ga", "Ti", "Ti", "Ga", "Ga", "Ti", "Ti", "Ga", "Ga", "Ti", "Ti", "Ga", "Ga", "Ga", "Ga", "Ga", "Ga", "Ti", "Ti", "Ga", "Ga", "Ti", "Ti", "Ga", "Ga", "Ti", "Ti", "Ga", "Ga", "Ti", "Ti", "Ga", "Ga", "Ga", "Ga", "Ga", "Ga", "Ti", "Ti", "Ga", "Ga"], "cartesian_positions_angstrom": [[4.008, 3.577, -14.962], [-0.006, 3.577, -14.962], [2.002, 1.525, -14.794], [6.015, 1.525, -14.794], [4.008, 13.378, -14.746], [-0.005, 13.378, -14.746], [2.002, 11.513, -14.319], [6.016, 11.513, -14.32], [-0.005, 9.658, -14.252], [4.009, 9.658, -14.252], [6.015, 7.712, -13.774], [2.002, 7.712, -13.774], [0.004, 5.724, -13.435], [4.017, 5.724, -13.435], [6.016, 3.738, -13.16], [2.003, 3.738, -13.16], [2.004, 13.618, -12.744], [6.017, 13.618, -12.744], [8.023, 1.711, -12.707], [4.009, 1.711, -12.707], [4.011, 11.81, -12.369], [-0.003, 11.81, -12.369], [6.02, 9.822, -12.243], [2.006, 9.822, -12.244], [4.012, 7.774, -11.746], [-0.001, 7.774, -11.746], [2.005, 6.095, -11.35], [6.018, 6.095, -11.35], [8.024, 4.293, -11.218], [4.01, 4.293, -11.218], [6.014, 2.314, -11.062], [2.001, 2.315, -11.062], [4.021, -0.042, -10.87], [0.007, -0.042, -10.87], [4.026, 10.084, -10.485], [8.039, 10.084, -10.485], [4.019, 7.096, -8.976], [0.005, 7.096, -8.976], [6.026, 3.484, -8.788], [2.012, 3.484, -8.788], [2.009, 10.35, -8.62], [6.022, 10.35, -8.62], [0.008, -0.024, -8.457], [4.022, -0.024, -8.457], [4.018, 4.761, -7.96], [0.005, 4.761, -7.96], [2.011, 8.039, -7.798], [6.024, 8.04, -7.798], [6.027, 1.204, -7.763], [2.014, 1.204, -7.762], [0.002, 11.547, -7.731], [4.015, 11.547, -7.731], [6.02, 8.11, -5.325], [2.007, 8.11, -5.325], [8.027, 11.585, -5.325], [6.02, 1.158, -5.325], [4.013, 11.585, -5.325], [2.007, 1.158, -5.325], [8.027, 4.634, -5.325], [4.013, 4.634, -5.325], [0.0, 9.268, -4.506], [4.013, 9.268, -4.506], [2.007, 12.744, -4.506], [0.0, 2.317, -4.506], [6.02, 12.744, -4.506], [4.013, 2.317, -4.506], [2.007, 5.793, -4.506], [6.02, 5.793, -4.506], [8.027, 9.268, -2.048], [4.013, 9.268, -2.048], [2.007, 12.744, -2.048], [8.027, 2.317, -2.048], [6.02, 12.744, -2.048], [4.013, 2.317, -2.048], [2.007, 5.793, -2.048], [6.02, 5.793, -2.048], [2.007, 10.427, -1.229], [6.02, 10.427, -1.229], [4.013, 13.902, -1.229], [2.007, 3.476, -1.229], [0.0, 13.902, -1.229], [6.02, 3.476, -1.229], [4.013, 6.951, -1.229], [0.0, 6.951, -1.229], [2.007, 10.427, 1.229], [6.02, 10.427, 1.229], [4.013, 13.902, 1.229], [2.007, 3.476, 1.229], [8.027, 13.902, 1.229], [6.02, 3.476, 1.229], [4.013, 6.951, 1.229], [8.027, 6.951, 1.229], [4.013, 11.585, 2.048], [0.0, 11.585, 2.048], [6.02, 1.158, 2.048], [4.013, 4.634, 2.048], [2.007, 1.158, 2.048], [0.0, 4.634, 2.048], [6.02, 8.11, 2.048], [2.007, 8.11, 2.048], [4.013, 11.585, 4.506], [8.027, 11.585, 4.506], [6.02, 1.158, 4.506], [4.013, 4.634, 4.506], [2.007, 1.158, 4.506], [8.027, 4.634, 4.506], [6.02, 8.11, 4.506], [2.007, 8.11, 4.506], [6.02, 12.744, 5.325], [2.007, 12.744, 5.325], [0.0, 2.317, 5.325], [6.02, 5.793, 5.325], [4.013, 2.317, 5.325], [2.007, 5.793, 5.325], [0.0, 9.268, 5.325], [4.013, 9.268, 5.325], [6.015, 5.744, 7.686], [2.002, 5.799, 7.77], [4.025, 9.301, 7.804], [8.006, 9.3, 7.804], [2.001, 12.732, 7.814], [6.014, 12.753, 7.82], [0.001, 2.291, 7.842], [4.002, 2.292, 7.841], [4.046, 6.941, 8.464], [7.983, 6.94, 8.467], [6.014, 3.481, 8.635], [2.001, 10.423, 8.689], [2.001, 3.517, 8.648], [6.014, 10.459, 8.728], [0.002, 13.866, 8.721], [3.998, 13.866, 8.721], [4.744, 6.917, 10.789], [7.28, 6.918, 10.792], [1.999, 10.662, 11.187], [6.011, 3.581, 11.143], [1.997, 3.724, 11.151], [0.026, 13.76, 11.224], [3.976, 13.762, 11.225], [6.012, 10.736, 11.249], [7.987, 9.039, 11.808], [4.035, 9.038, 11.806], [6.017, 1.278, 11.902], [2.002, 1.371, 11.9], [7.967, 4.888, 12.094], [4.054, 4.889, 12.095], [1.996, 12.885, 13.061], [6.007, 12.891, 13.101], [1.997, 9.36, 13.531], [6.01, 9.405, 13.597], [-0.005, 11.253, 13.745], [3.995, 11.253, 13.747], [3.997, 7.453, 14.034], [-0.002, 7.452, 14.035], [1.996, 5.519, 14.074], [6.008, 5.534, 14.128], [2.001, 1.582, 14.434], [6.016, 1.577, 14.442], [4.013, 3.57, 14.474], [-0.017, 3.571, 14.472], [4.0, 13.487, 15.018], [-0.007, 13.486, 15.018], [1.997, 11.415, 15.564], [6.01, 11.419, 15.57], [3.997, 9.529, 15.658], [-0.004, 9.529, 15.658], [1.998, 7.729, 15.974], [6.011, 7.735, 15.98], [-0.004, 5.686, 16.141], [4.002, 5.687, 16.141], [1.999, 3.636, 16.212], [6.012, 3.627, 16.226], [4.004, 1.846, 16.779], [-0.005, 1.846, 16.779], [2.0, 13.966, 16.825], [6.014, 13.964, 16.828], [4.002, 11.986, 17.284], [-0.006, 11.986, 17.284], [2.006, 9.84, 17.621], [6.02, 9.841, 17.624], [4.005, 7.823, 17.889], [-0.006, 7.823, 17.889], [2.0, 5.852, 18.179], [6.013, 5.852, 18.178], [4.004, 4.016, 18.245], [-0.006, 4.016, 18.245], [2.0, 2.184, 18.76], [6.013, 2.183, 18.76], [4.006, 0.16, 18.93], [-0.005, 0.16, 18.929], [2.001, 12.02, 19.104], [6.014, 12.021, 19.102], [4.008, 10.184, 19.658], [-0.006, 10.184, 19.658], [2.002, 8.351, 19.761], [6.015, 8.35, 19.76], [4.008, 6.362, 20.041], [-0.006, 6.362, 20.041], [2.01, 4.327, 20.299], [6.023, 4.327, 20.299], [4.008, 2.249, 20.598], [-0.005, 2.249, 20.598], [2.001, 0.264, 20.993], [6.014, 0.264, 20.992], [4.008, 12.37, 21.079], [-0.006, 12.37, 21.079]]}, "structure_relaxed_in_r2scan": {"lattice_angstrom": [[8.027, 0.0, 0.0], [0.0, 13.902, 0.0], [-2.02, 7.002, 36.635]], "species": ["Ti", "Ti", "Ga", "Ga", "Ti", "Ti", "Ga", "Ga", "Ti", "Ti", "Ga", "Ga", "Ga", "Ga", "Ga", "Ga", "Ga", "Ga", "Ti", "Ti", "Ti", "Ti", "Ga", "Ga", "Ti", "Ti", "Ge", "Ge", "Ti", "Ti", "Ge", "Ge", "Ge", "Ge", "Ge", "Ge", "Ge", "Ge", "Ge", "Ge", "Ge", "Ge", "Ge", "Ge", "Ge", "Ge", "Ge", "Ge", "Ge", "Ge", "Ge", "Ge", "Ge", "Ge", "Ge", "Ge", "Ge", "Ge", "Ge", "Ge", "Ge", "Ge", "Ge", "Ge", "Ge", "Ge", "Ge", "Ge", "Ge", "Ge", "Ge", "Ge", "Ge", "Ge", "Ge", "Ge", "Ge", "Ge", "Ge", "Ge", "Ge", "Ge", "Ge", "Ge", "Ge", "Ge", "Ge", "Ge", "Ge", "Ge", "Ge", "Ge", "Ge", "Ge", "Ge", "Ge", "Ge", "Ge", "Ge", "Ge", "Ge", "Ge", "Ge", "Ge", "Ge", "Ge", "Ge", "Ge", "Ge", "Ge", "Ge", "Ge", "Ge", "Ge", "Ge", "Ge", "Ge", "Ge", "Ge", "Ge", "Ge", "Ge", "Ge", "Ge", "Ge", "Ge", "Ge", "Ge", "Ge", "Ge", "Ge", "Ge", "Ge", "Ge", "Ge", "Ge", "Ge", "Ge", "Ge", "Ge", "Ge", "Ge", "Ge", "Ge", "Ge", "Ge", "Ti", "Ti", "Ti", "Ti", "Ge", "Ge", "Ga", "Ga", "Ti", "Ti", "Ga", "Ga", "Ga", "Ga", "Ga", "Ga", "Ti", "Ti", "Ga", "Ga", "Ti", "Ti", "Ga", "Ga", "Ti", "Ti", "Ga", "Ga", "Ti", "Ti", "Ga", "Ga", "Ga", "Ga", "Ga", "Ga", "Ti", "Ti", "Ga", "Ga", "Ti", "Ti", "Ga", "Ga", "Ti", "Ti", "Ga", "Ga", "Ti", "Ti", "Ga", "Ga", "Ga", "Ga", "Ga", "Ga", "Ti", "Ti", "Ga", "Ga"], "cartesian_positions_angstrom": [[4.017, 3.599, -14.939], [0.004, 3.598, -14.94], [2.01, 1.549, -14.799], [6.024, 1.549, -14.799], [4.017, 13.379, -14.794], [0.004, 13.376, -14.794], [2.011, 11.528, -14.321], [6.024, 11.528, -14.321], [0.004, 9.691, -14.307], [4.016, 9.692, -14.308], [6.025, 7.756, -13.798], [2.012, 7.756, -13.798], [0.005, 5.749, -13.444], [4.019, 5.749, -13.44], [6.024, 3.763, -13.113], [2.01, 3.763, -13.113], [2.012, 13.64, -12.775], [6.025, 13.64, -12.775], [8.03, 1.701, -12.701], [4.017, 1.701, -12.701], [4.022, 11.835, -12.405], [0.008, 11.837, -12.404], [6.037, 9.855, -12.238], [2.024, 9.855, -12.237], [4.024, 7.828, -11.849], [0.011, 7.826, -11.848], [2.013, 6.175, -11.329], [6.027, 6.174, -11.329], [8.031, 4.427, -11.155], [4.017, 4.427, -11.148], [6.023, 2.323, -11.044], [2.01, 2.323, -11.044], [4.017, -0.071, -10.86], [0.003, -0.071, -10.86], [4.064, 10.117, -10.524], [8.076, 10.116, -10.525], [4.013, 7.077, -8.975], [-0.0, 7.077, -8.975], [6.02, 3.452, -8.764], [2.006, 3.452, -8.765], [1.993, 10.346, -8.634], [6.006, 10.346, -8.633], [-0.002, -0.037, -8.444], [4.011, -0.036, -8.444], [4.013, 4.743, -7.957], [-0.001, 4.744, -7.957], [2.005, 8.039, -7.811], [6.019, 8.039, -7.811], [6.018, 1.179, -7.751], [2.005, 1.179, -7.751], [-0.009, 11.538, -7.717], [4.004, 11.539, -7.717], [6.02, 8.11, -5.325], [2.007, 8.11, -5.325], [8.027, 11.585, -5.325], [6.02, 1.158, -5.325], [4.013, 11.585, -5.325], [2.007, 1.158, -5.325], [8.027, 4.634, -5.325], [4.013, 4.634, -5.325], [0.0, 9.268, -4.506], [4.013, 9.268, -4.506], [2.007, 12.744, -4.506], [0.0, 2.317, -4.506], [6.02, 12.744, -4.506], [4.013, 2.317, -4.506], [2.007, 5.793, -4.506], [6.02, 5.793, -4.506], [8.027, 9.268, -2.048], [4.013, 9.268, -2.048], [2.007, 12.744, -2.048], [8.027, 2.317, -2.048], [6.02, 12.744, -2.048], [4.013, 2.317, -2.048], [2.007, 5.793, -2.048], [6.02, 5.793, -2.048], [2.007, 10.427, -1.229], [6.02, 10.427, -1.229], [4.013, 13.902, -1.229], [2.007, 3.476, -1.229], [0.0, 13.902, -1.229], [6.02, 3.476, -1.229], [4.013, 6.951, -1.229], [0.0, 6.951, -1.229], [2.007, 10.427, 1.229], [6.02, 10.427, 1.229], [4.013, 13.902, 1.229], [2.007, 3.476, 1.229], [8.027, 13.902, 1.229], [6.02, 3.476, 1.229], [4.013, 6.951, 1.229], [8.027, 6.951, 1.229], [4.013, 11.585, 2.048], [0.0, 11.585, 2.048], [6.02, 1.158, 2.048], [4.013, 4.634, 2.048], [2.007, 1.158, 2.048], [0.0, 4.634, 2.048], [6.02, 8.11, 2.048], [2.007, 8.11, 2.048], [4.013, 11.585, 4.506], [8.027, 11.585, 4.506], [6.02, 1.158, 4.506], [4.013, 4.634, 4.506], [2.007, 1.158, 4.506], [8.027, 4.634, 4.506], [6.02, 8.11, 4.506], [2.007, 8.11, 4.506], [6.02, 12.744, 5.325], [2.007, 12.744, 5.325], [0.0, 2.317, 5.325], [6.02, 5.793, 5.325], [4.013, 2.317, 5.325], [2.007, 5.793, 5.325], [0.0, 9.268, 5.325], [4.013, 9.268, 5.325], [6.016, 5.708, 7.689], [2.003, 5.764, 7.776], [4.027, 9.253, 7.806], [8.006, 9.252, 7.806], [2.002, 12.706, 7.811], [6.016, 12.726, 7.819], [0.005, 2.248, 7.819], [4.001, 2.248, 7.819], [4.056, 6.893, 8.49], [7.976, 6.893, 8.491], [6.016, 3.429, 8.586], [2.003, 10.385, 8.662], [2.003, 3.467, 8.606], [6.016, 10.418, 8.703], [0.004, 13.84, 8.712], [4.0, 13.84, 8.712], [4.739, 6.862, 10.834], [7.288, 6.862, 10.835], [1.999, 10.602, 11.165], [6.013, 3.509, 11.062], [2.0, 3.686, 11.081], [0.04, 13.785, 11.202], [3.957, 13.785, 11.202], [6.011, 10.666, 11.222], [7.994, 8.998, 11.799], [4.029, 8.998, 11.799], [6.011, 1.229, 11.845], [1.998, 1.352, 11.841], [7.962, 4.774, 12.034], [4.065, 4.774, 12.034], [1.999, 12.871, 13.109], [6.012, 12.869, 13.137], [1.998, 9.426, 13.555], [6.012, 9.481, 13.618], [0.002, 11.295, 13.757], [3.993, 11.295, 13.758], [3.988, 7.536, 14.064], [0.009, 7.536, 14.064], [1.997, 5.674, 14.083], [6.011, 5.711, 14.06], [1.997, 1.615, 14.394], [6.01, 1.587, 14.411], [4.02, 3.679, 14.442], [-0.023, 3.679, 14.441], [4.0, 13.547, 14.999], [-0.005, 13.547, 14.999], [1.998, 11.466, 15.605], [6.011, 11.465, 15.612], [3.997, 9.599, 15.69], [-0.002, 9.599, 15.69], [1.998, 7.804, 16.019], [6.011, 7.807, 16.007], [-0.012, 5.744, 16.125], [4.006, 5.744, 16.125], [1.998, 3.666, 16.198], [6.011, 3.664, 16.2], [4.007, 1.882, 16.771], [-0.012, 1.882, 16.771], [1.997, 14.016, 16.815], [6.01, 14.005, 16.82], [3.999, 12.046, 17.308], [-0.005, 12.046, 17.308], [1.997, 9.889, 17.647], [6.01, 9.886, 17.646], [4.004, 7.853, 17.898], [-0.01, 7.853, 17.898], [1.997, 5.888, 18.178], [6.01, 5.893, 18.181], [4.007, 4.054, 18.199], [-0.013, 4.054, 18.198], [1.997, 2.221, 18.748], [6.011, 2.219, 18.753], [4.002, 0.195, 18.938], [-0.008, 0.195, 18.938], [1.997, 12.053, 19.124], [6.01, 12.057, 19.118], [4.004, 10.232, 19.689], [-0.011, 10.232, 19.689], [1.997, 8.398, 19.769], [6.01, 8.397, 19.769], [4.004, 6.405, 20.042], [-0.01, 6.405, 20.042], [1.997, 4.358, 20.262], [6.01, 4.355, 20.263], [4.003, 2.28, 20.575], [-0.009, 2.28, 20.575], [1.997, 0.302, 21.005], [6.01, 0.303, 21.002], [4.004, 12.412, 21.094], [-0.01, 12.413, 21.094]]}}, {"contact_face": "(210)", "contact_strains_percent": [0.9, -0.4], "area_angstrom2": 111.6, "formula": "Ga48Ge125Ti37", "electron_barrier_eV": 0.6, "hole_barrier_eV": 0.06, "interface_energy_J_per_m2": 0.93, "k_mesh": [4, 2, 1], "largest_force_eV_per_angstrom": 0.093, "relaxation_settled": true, "thickest_mixed_layer_angstrom": 0.6, "contact_atoms": 85, "contact_atoms_over_3.6_angstrom_from_the_semiconductors": 49, "structure_from_the_learned_potential": {"lattice_angstrom": [[8.027, 0.0, 0.0], [0.0, 13.902, 0.0], [3.902, -1.731, 37.459]], "species": ["Ti", "Ti", "Ga", "Ga", "Ti", "Ti", "Ga", "Ti", "Ga", "Ti", "Ga", "Ga", "Ga", "Ga", "Ga", "Ga", "Ga", "Ga", "Ti", "Ti", "Ti", "Ti", "Ga", "Ti", "Ti", "Ge", "Ti", "Ge", "Ge", "Ge", "Ge", "Ge", "Ge", "Ge", "Ge", "Ge", "Ge", "Ge", "Ge", "Ge", "Ge", "Ge", "Ge", "Ge", "Ge", "Ge", "Ge", "Ge", "Ge", "Ge", "Ge", "Ge", "Ge", "Ge", "Ge", "Ge", "Ge", "Ge", "Ge", "Ge", "Ge", "Ge", "Ge", "Ge", "Ge", "Ge", "Ge", "Ge", "Ge", "Ge", "Ge", "Ge", "Ge", "Ge", "Ge", "Ge", "Ge", "Ge", "Ge", "Ge", "Ge", "Ge", "Ge", "Ge", "Ge", "Ge", "Ge", "Ge", "Ge", "Ge", "Ge", "Ge", "Ge", "Ge", "Ge", "Ge", "Ge", "Ge", "Ge", "Ge", "Ge", "Ge", "Ge", "Ge", "Ge", "Ge", "Ge", "Ge", "Ge", "Ge", "Ge", "Ge", "Ge", "Ge", "Ge", "Ge", "Ge", "Ge", "Ge", "Ge", "Ge", "Ge", "Ge", "Ge", "Ge", "Ge", "Ge", "Ge", "Ge", "Ge", "Ge", "Ge", "Ge", "Ge", "Ge", "Ge", "Ge", "Ge", "Ge", "Ge", "Ge", "Ge", "Ge", "Ge", "Ge", "Ge", "Ge", "Ge", "Ge", "Ge", "Ti", "Ti", "Ga", "Ti", "Ti", "Ge", "Ti", "Ti", "Ga", "Ga", "Ga", "Ga", "Ga", "Ga", "Ga", "Ga", "Ti", "Ti", "Ga", "Ga", "Ti", "Ti", "Ga", "Ga", "Ti", "Ti", "Ga", "Ga", "Ti", "Ti", "Ga", "Ga", "Ga", "Ga", "Ga", "Ga", "Ti", "Ti", "Ga", "Ga", "Ti", "Ti", "Ga", "Ga", "Ti", "Ti", "Ga", "Ga", "Ti", "Ti", "Ga", "Ga", "Ga", "Ga", "Ga", "Ga", "Ti", "Ti", "Ga", "Ga"], "cartesian_positions_angstrom": [[4.125, 4.475, -16.172], [0.121, 4.441, -16.134], [2.115, 6.41, -15.977], [6.125, 6.424, -15.954], [0.071, 8.435, -15.764], [4.144, 8.443, -15.743], [2.106, 10.256, -15.181], [0.13, 12.122, -15.164], [6.134, 10.338, -15.117], [4.095, 12.098, -15.089], [2.133, 0.228, -15.065], [6.111, 0.132, -14.787], [4.208, 2.36, -14.768], [0.132, 2.557, -14.386], [6.158, 4.352, -14.308], [2.147, 4.354, -14.285], [2.084, 8.001, -13.957], [6.116, 8.108, -13.866], [0.1, 6.292, -13.795], [4.114, 6.267, -13.775], [0.353, 0.295, -13.198], [3.833, 0.426, -13.134], [1.988, 11.889, -13.056], [0.234, 9.547, -12.956], [3.92, 9.491, -12.9], [7.147, 11.89, -12.726], [4.236, 3.673, -12.585], [6.174, 1.74, -12.56], [4.605, 11.878, -12.416], [2.023, 2.173, -12.477], [6.078, 5.812, -12.046], [2.059, 5.71, -11.998], [6.12, 9.757, -11.352], [0.1, 7.501, -11.282], [3.98, 7.424, -11.226], [2.049, 9.793, -11.146], [1.972, 13.648, -11.1], [6.561, 3.638, -10.893], [7.293, 13.822, -10.909], [1.126, 3.725, -10.844], [4.703, 13.82, -10.816], [6.056, 10.367, -8.827], [0.02, 7.009, -8.748], [2.034, 10.402, -8.73], [4.026, 7.003, -8.728], [1.928, 3.47, -8.547], [8.02, 13.858, -8.564], [6.014, 3.478, -8.514], [4.082, 13.859, -8.477], [3.972, 4.674, -7.844], [6.041, 8.118, -7.823], [0.006, 11.508, -7.834], [4.062, 11.497, -7.825], [2.019, 8.12, -7.806], [2.017, 1.129, -7.793], [7.998, 4.708, -7.746], [6.057, 1.156, -7.7], [6.02, 8.11, -5.325], [2.007, 8.11, -5.325], [8.027, 11.585, -5.325], [6.02, 1.158, -5.325], [4.013, 11.585, -5.325], [2.007, 1.158, -5.325], [8.027, 4.634, -5.325], [4.013, 4.634, -5.325], [0.0, 9.268, -4.506], [4.013, 9.268, -4.506], [2.007, 12.744, -4.506], [0.0, 2.317, -4.506], [6.02, 12.744, -4.506], [4.013, 2.317, -4.506], [2.007, 5.793, -4.506], [6.02, 5.793, -4.506], [8.027, 9.268, -2.048], [4.013, 9.268, -2.048], [2.007, 12.744, -2.048], [8.027, 2.317, -2.048], [6.02, 12.744, -2.048], [4.013, 2.317, -2.048], [2.007, 5.793, -2.048], [6.02, 5.793, -2.048], [2.007, 10.427, -1.229], [6.02, 10.427, -1.229], [4.013, 13.902, -1.229], [2.007, 3.476, -1.229], [0.0, 13.902, -1.229], [6.02, 3.476, -1.229], [4.013, 6.951, -1.229], [0.0, 6.951, -1.229], [2.007, 10.427, 1.229], [6.02, 10.427, 1.229], [4.013, 13.902, 1.229], [2.007, 3.476, 1.229], [8.027, 13.902, 1.229], [6.02, 3.476, 1.229], [4.013, 6.951, 1.229], [8.027, 6.951, 1.229], [4.013, 11.585, 2.048], [0.0, 11.585, 2.048], [6.02, 1.158, 2.048], [4.013, 4.634, 2.048], [2.007, 1.158, 2.048], [0.0, 4.634, 2.048], [6.02, 8.11, 2.048], [2.007, 8.11, 2.048], [4.013, 11.585, 4.506], [8.027, 11.585, 4.506], [6.02, 1.158, 4.506], [4.013, 4.634, 4.506], [2.007, 1.158, 4.506], [8.027, 4.634, 4.506], [6.02, 8.11, 4.506], [2.007, 8.11, 4.506], [6.02, 12.744, 5.325], [2.007, 12.744, 5.325], [0.0, 2.317, 5.325], [6.02, 5.793, 5.325], [4.013, 2.317, 5.325], [2.007, 5.793, 5.325], [0.0, 9.268, 5.325], [4.013, 9.268, 5.325], [2.004, 12.695, 7.699], [6.017, 12.734, 7.765], [3.996, 2.402, 7.802], [0.01, 2.403, 7.802], [-0.002, 9.204, 7.811], [4.005, 9.202, 7.81], [6.016, 5.809, 7.824], [2.002, 5.777, 7.836], [0.038, 0.029, 8.425], [3.968, 0.029, 8.426], [6.014, 10.402, 8.548], [2.002, 10.397, 8.564], [6.016, 3.526, 8.704], [-0.002, 6.894, 8.776], [4.005, 6.894, 8.776], [2.002, 3.509, 8.803], [0.411, 0.151, 10.787], [3.587, 0.15, 10.788], [6.012, 10.453, 10.975], [2.0, 10.428, 11.004], [6.011, 1.076, 11.191], [6.009, 3.717, 11.186], [1.996, 4.033, 11.306], [3.974, 6.486, 11.328], [0.019, 6.485, 11.328], [-0.006, 11.676, 11.723], [4.002, 11.676, 11.726], [1.997, 8.135, 11.983], [6.01, 8.18, 12.0], [7.985, 4.181, 12.932], [4.043, 4.182, 12.934], [2.002, 1.993, 13.15], [7.899, 0.079, 13.179], [4.133, 0.08, 13.179], [6.018, 1.995, 13.482], [4.016, 7.641, 13.803], [-0.018, 7.643, 13.803], [1.998, 5.813, 13.871], [6.012, 5.818, 13.876], [2.0, 9.516, 14.259], [6.011, 9.538, 14.27], [3.989, 11.454, 14.274], [0.014, 11.451, 14.27], [2.001, 13.651, 14.756], [6.013, 13.539, 14.919], [3.998, 1.845, 15.233], [0.005, 1.844, 15.234], [1.998, 3.656, 15.214], [6.014, 3.719, 15.354], [0.005, 5.496, 15.761], [3.994, 5.491, 15.759], [6.012, 7.502, 15.944], [2.0, 7.505, 15.951], [4.007, 9.508, 16.075], [-0.006, 9.51, 16.074], [2.003, 11.327, 16.571], [6.01, 11.332, 16.609], [3.981, 13.12, 16.587], [0.021, 13.116, 16.583], [2.004, 1.222, 16.991], [6.012, 1.226, 17.016], [3.994, 3.361, 17.322], [0.028, 3.367, 17.315], [2.001, 5.391, 17.636], [6.013, 5.405, 17.648], [4.008, 7.348, 18.014], [-0.009, 7.359, 18.018], [2.003, 9.168, 18.095], [6.009, 9.166, 18.102], [3.993, 10.993, 18.59], [0.012, 10.978, 18.575], [2.007, 13.031, 18.705], [6.013, 13.032, 18.711], [4.006, 1.184, 18.831], [0.002, 1.181, 18.8], [2.0, 3.029, 19.337], [6.021, 3.02, 19.313], [4.007, 4.865, 19.458], [-0.005, 4.877, 19.45], [1.996, 6.847, 19.843], [6.014, 6.844, 19.855], [4.0, 8.85, 20.18], [0.009, 8.862, 20.199], [2.004, 10.909, 20.459], [6.015, 10.886, 20.389], [3.982, 12.957, 20.82], [0.032, 12.878, 20.737], [2.01, 0.856, 20.794], [6.021, 0.85, 20.796]]}, "structure_relaxed_in_r2scan": {"lattice_angstrom": [[8.027, 0.0, 0.0], [0.0, 13.902, 0.0], [3.905, -1.745, 37.485]], "species": ["Ti", "Ti", "Ga", "Ga", "Ti", "Ti", "Ga", "Ti", "Ga", "Ti", "Ga", "Ga", "Ga", "Ga", "Ga", "Ga", "Ga", "Ga", "Ti", "Ti", "Ti", "Ti", "Ga", "Ti", "Ti", "Ge", "Ti", "Ge", "Ge", "Ge", "Ge", "Ge", "Ge", "Ge", "Ge", "Ge", "Ge", "Ge", "Ge", "Ge", "Ge", "Ge", "Ge", "Ge", "Ge", "Ge", "Ge", "Ge", "Ge", "Ge", "Ge", "Ge", "Ge", "Ge", "Ge", "Ge", "Ge", "Ge", "Ge", "Ge", "Ge", "Ge", "Ge", "Ge", "Ge", "Ge", "Ge", "Ge", "Ge", "Ge", "Ge", "Ge", "Ge", "Ge", "Ge", "Ge", "Ge", "Ge", "Ge", "Ge", "Ge", "Ge", "Ge", "Ge", "Ge", "Ge", "Ge", "Ge", "Ge", "Ge", "Ge", "Ge", "Ge", "Ge", "Ge", "Ge", "Ge", "Ge", "Ge", "Ge", "Ge", "Ge", "Ge", "Ge", "Ge", "Ge", "Ge", "Ge", "Ge", "Ge", "Ge", "Ge", "Ge", "Ge", "Ge", "Ge", "Ge", "Ge", "Ge", "Ge", "Ge", "Ge", "Ge", "Ge", "Ge", "Ge", "Ge", "Ge", "Ge", "Ge", "Ge", "Ge", "Ge", "Ge", "Ge", "Ge", "Ge", "Ge", "Ge", "Ge", "Ge", "Ge", "Ge", "Ge", "Ge", "Ge", "Ge", "Ge", "Ge", "Ge", "Ti", "Ti", "Ga", "Ti", "Ti", "Ge", "Ti", "Ti", "Ga", "Ga", "Ga", "Ga", "Ga", "Ga", "Ga", "Ga", "Ti", "Ti", "Ga", "Ga", "Ti", "Ti", "Ga", "Ga", "Ti", "Ti", "Ga", "Ga", "Ti", "Ti", "Ga", "Ga", "Ga", "Ga", "Ga", "Ga", "Ti", "Ti", "Ga", "Ga", "Ti", "Ti", "Ga", "Ga", "Ti", "Ti", "Ga", "Ga", "Ti", "Ti", "Ga", "Ga", "Ga", "Ga", "Ga", "Ga", "Ti", "Ti", "Ga", "Ga"], "cartesian_positions_angstrom": [[4.115, 4.507, -16.167], [0.12, 4.476, -16.142], [2.108, 6.435, -16.006], [6.123, 6.439, -15.974], [0.067, 8.437, -15.841], [4.149, 8.446, -15.806], [2.106, 10.25, -15.2], [0.145, 12.126, -15.212], [6.132, 10.346, -15.147], [4.082, 12.086, -15.133], [2.14, 0.249, -15.072], [6.101, 0.135, -14.79], [4.223, 2.39, -14.761], [0.119, 2.552, -14.404], [6.161, 4.382, -14.308], [2.127, 4.39, -14.284], [2.083, 8.029, -14.011], [6.11, 8.117, -13.918], [0.091, 6.374, -13.73], [4.084, 6.329, -13.696], [0.369, 0.281, -13.214], [3.828, 0.466, -13.129], [1.976, 11.849, -13.077], [0.228, 9.486, -12.923], [3.923, 9.485, -12.895], [7.169, 11.861, -12.792], [4.253, 3.702, -12.558], [6.161, 1.72, -12.552], [4.594, 11.87, -12.445], [2.038, 2.194, -12.495], [6.076, 5.811, -12.017], [2.08, 5.711, -11.955], [6.124, 9.728, -11.293], [0.107, 7.478, -11.222], [4.071, 7.499, -11.181], [2.037, 9.834, -11.129], [1.956, 13.684, -11.123], [6.632, 3.618, -10.898], [7.296, 13.779, -10.912], [1.179, 3.71, -10.831], [4.63, 13.829, -10.802], [6.049, 10.357, -8.798], [0.027, 6.985, -8.721], [2.031, 10.412, -8.718], [4.029, 6.986, -8.713], [1.939, 3.448, -8.534], [8.007, 13.828, -8.527], [6.022, 3.46, -8.532], [4.074, 13.841, -8.437], [3.983, 4.657, -7.847], [6.042, 8.102, -7.814], [-0.002, 11.488, -7.821], [4.06, 11.483, -7.815], [2.024, 8.119, -7.806], [2.004, 1.116, -7.784], [8.006, 4.685, -7.748], [6.055, 1.154, -7.712], [6.02, 8.11, -5.325], [2.007, 8.11, -5.325], [8.027, 11.585, -5.325], [6.02, 1.158, -5.325], [4.013, 11.585, -5.325], [2.007, 1.158, -5.325], [8.027, 4.634, -5.325], [4.013, 4.634, -5.325], [0.0, 9.268, -4.506], [4.013, 9.268, -4.506], [2.007, 12.744, -4.506], [0.0, 2.317, -4.506], [6.02, 12.744, -4.506], [4.013, 2.317, -4.506], [2.007, 5.793, -4.506], [6.02, 5.793, -4.506], [8.027, 9.268, -2.048], [4.013, 9.268, -2.048], [2.007, 12.744, -2.048], [8.027, 2.317, -2.048], [6.02, 12.744, -2.048], [4.013, 2.317, -2.048], [2.007, 5.793, -2.048], [6.02, 5.793, -2.048], [2.007, 10.427, -1.229], [6.02, 10.427, -1.229], [4.013, 13.902, -1.229], [2.007, 3.476, -1.229], [0.0, 13.902, -1.229], [6.02, 3.476, -1.229], [4.013, 6.951, -1.229], [0.0, 6.951, -1.229], [2.007, 10.427, 1.229], [6.02, 10.427, 1.229], [4.013, 13.902, 1.229], [2.007, 3.476, 1.229], [8.027, 13.902, 1.229], [6.02, 3.476, 1.229], [4.013, 6.951, 1.229], [8.027, 6.951, 1.229], [4.013, 11.585, 2.048], [0.0, 11.585, 2.048], [6.02, 1.158, 2.048], [4.013, 4.634, 2.048], [2.007, 1.158, 2.048], [0.0, 4.634, 2.048], [6.02, 8.11, 2.048], [2.007, 8.11, 2.048], [4.013, 11.585, 4.506], [8.027, 11.585, 4.506], [6.02, 1.158, 4.506], [4.013, 4.634, 4.506], [2.007, 1.158, 4.506], [8.027, 4.634, 4.506], [6.02, 8.11, 4.506], [2.007, 8.11, 4.506], [6.02, 12.744, 5.325], [2.007, 12.744, 5.325], [0.0, 2.317, 5.325], [6.02, 5.793, 5.325], [4.013, 2.317, 5.325], [2.007, 5.793, 5.325], [0.0, 9.268, 5.325], [4.013, 9.268, 5.325], [2.006, 12.712, 7.705], [6.019, 12.743, 7.768], [3.995, 2.408, 7.8], [0.016, 2.409, 7.801], [0.002, 9.224, 7.805], [4.01, 9.224, 7.806], [6.019, 5.814, 7.807], [2.005, 5.785, 7.837], [0.036, 0.041, 8.432], [3.976, 0.041, 8.433], [6.019, 10.422, 8.536], [2.006, 10.42, 8.548], [6.018, 3.526, 8.66], [-0.002, 6.914, 8.747], [4.013, 6.914, 8.746], [2.006, 3.514, 8.805], [0.441, 0.166, 10.81], [3.567, 0.162, 10.811], [6.018, 10.499, 10.959], [2.005, 10.435, 10.986], [6.017, 1.045, 11.194], [6.018, 3.674, 11.128], [2.008, 4.01, 11.325], [3.977, 6.519, 11.285], [0.028, 6.52, 11.286], [0.016, 11.688, 11.733], [3.994, 11.687, 11.734], [2.004, 8.123, 11.934], [6.016, 8.231, 11.969], [7.936, 4.187, 12.912], [4.1, 4.185, 12.916], [2.006, 1.972, 13.15], [7.861, 0.072, 13.201], [4.18, 0.073, 13.2], [6.02, 2.027, 13.479], [4.042, 7.593, 13.781], [-0.032, 7.592, 13.783], [2.004, 5.792, 13.861], [6.018, 5.79, 13.913], [2.005, 9.472, 14.247], [6.018, 9.513, 14.28], [3.978, 11.46, 14.293], [0.034, 11.459, 14.292], [2.006, 13.658, 14.761], [6.02, 13.519, 14.942], [4.008, 1.852, 15.226], [0.006, 1.851, 15.228], [2.007, 3.654, 15.208], [6.019, 3.713, 15.37], [0.019, 5.491, 15.811], [3.99, 5.491, 15.812], [6.018, 7.496, 15.948], [2.006, 7.497, 15.946], [4.009, 9.506, 16.073], [0.001, 9.503, 16.067], [2.007, 11.327, 16.59], [6.019, 11.335, 16.628], [3.979, 13.121, 16.614], [0.035, 13.122, 16.612], [2.012, 1.211, 16.99], [6.016, 1.217, 17.027], [3.977, 3.338, 17.314], [0.04, 3.347, 17.307], [2.005, 5.402, 17.645], [6.019, 5.406, 17.646], [4.015, 7.359, 18.022], [-0.007, 7.366, 18.019], [2.006, 9.172, 18.055], [6.019, 9.175, 18.069], [3.994, 10.999, 18.605], [0.02, 10.993, 18.609], [2.009, 13.038, 18.706], [6.018, 13.041, 18.719], [4.009, 1.186, 18.852], [0.005, 1.188, 18.819], [2.006, 3.024, 19.359], [6.02, 3.026, 19.337], [4.002, 4.858, 19.433], [0.01, 4.855, 19.435], [1.996, 6.842, 19.827], [6.021, 6.829, 19.852], [3.99, 8.855, 20.178], [0.017, 8.862, 20.19], [2.003, 10.911, 20.466], [6.025, 10.9, 20.39], [3.97, 12.944, 20.825], [0.053, 12.899, 20.752], [2.022, 0.869, 20.814], [6.021, 0.844, 20.811]]}}], "notes_on_the_results": {"notes": ["the chemical potentials given are in the middle of the range that the two crystals allow; the search could add or remove atoms at those, as if from a reservoir, and the interface energy includes what that gained; had the two crystals been their only source, with pure elements left over, the same cells would give about 1.1 J/m², or less if those elements reacted in turn", "at hole barriers under 0.02 eV the Fermi level is inside r²SCAN's own valence band, whose holes may hold the barrier up"]}, "run_times": ["structure search with the learned potential PET-MAD, 8 runs (164 to 210 atoms): 1,127 to 1,276 s each on 16 vCPUs (AMD EPYC).", "r²SCAN relaxation in our DFT code, 4 runs (204 to 210 atoms): 215 to 468 s each on 60 vCPUs (AMD EPYC).", "r²SCAN single point in our DFT code (204 atoms): 400 s on 60 vCPUs (AMD EPYC).", "r²SCAN single point in our DFT code, 3 runs (206 to 210 atoms): 179 to 243 s each on 60 vCPUs (AMD EPYC)."]}